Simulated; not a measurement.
{"formula": "Rb4Ce3USe8", "space_group": "R-3m", "property": "electric field gradients and quadrupole couplings", "method": {"name": "r²SCAN+rVV10", "program": "dft", "known_error": "In our tests on 74 crystals, none a known magnet or with a U, 83 quadrupole couplings lay typically 10% from the measured ones, but small ones can be far off, and in four salts with nearly degenerate d orbitals Fe's Mössbauer splittings were mostly 1.6 to 3 times too large."}, "notes": ["The gradients are for atoms at rest. Vzz is the tensor's principal value of largest size. A coupling is the size of eQVzz/h, for the isotope's tabulated quadrupole moment Q (Stone, IAEA, INDC(NDS)-0833, 2021). A site's number counts its element's sites in the structure's order.", "Spin–orbit coupling is left out, which can move the gradients at and beside Ce and U. In our tests it moved some heavy elements' by next to nothing, and Bi's in Bi₂Se₃ by over half.", "The gradients are those of the magnetic state, whose order, uneven filling of the orbitals or slight distortion can give a site a gradient or an asymmetry that the structure's symmetry forbids. Where it makes a site's atoms differ, the largest is given. An NQR line leaves out the hyperfine field of that order, which would split it.", "The remaining notes are on the crystal's structure and ground state.", "r²SCAN leaves the 4f electron of trivalent Ce at the Fermi level, which can make an insulator a metal. A partly filled 4f shell has several states in r²SCAN, and a calculation can end in one that is up to 0.1 eV per atom above the lowest.", "A partly filled 5f shell has several states in r²SCAN, and a calculation can end in one that is up to 0.1 eV per atom above the lowest, with another gap and another ranking of the magnetic orders.", "The ground state's moments on uranium are the spins alone, without the orbital moments that spin–orbit coupling brings. The real moments on uranium, and their order, may be quite different, or they may vanish.", "r²SCAN puts the filled 5f levels of uranium too high and the empty ones too low, so the real gap may be much wider than r²SCAN's.", "r²SCAN+rVV10 can choose the wrong magnetic order, or give one to a crystal that really has none."], "caution": "The crystal's structure or ground state is in some doubt; see the notes after the results.", "structure": {"cell": {"a": 8.764, "c": 23.647}, "sites": [["Rb", "3a", 0, 0, 0], ["Rb", "9e", 0.5, 0, 0], ["Ce", "9d", 0.5, 0, 0.5], ["U", "3b", 0, 0, 0.5], ["Se", "6c", 0, 0, 0.2345], ["Se", "18h", 0.1655, 0.8345, 0.5676]], "relaxed_in": "r²SCAN+rVV10", "starting_structure": "a calculated one from the Alexandria database"}, "values": {"sites": {"Rb1": {"Vzz_1e21_V_per_m2": -3.99, "asymmetry": 0.0, "Vzz_axis": "along c", "isotope": "87Rb", "quadrupole_coupling_size_MHz": 12.9, "highest_NQR_line_MHz": 6.45}, "Rb2": {"Vzz_1e21_V_per_m2": -4.18, "asymmetry": 0.01, "Vzz_axis": "along c", "isotope": "87Rb", "quadrupole_coupling_size_MHz": 13.5, "highest_NQR_line_MHz": 6.75}, "Ce": {"Vzz_1e21_V_per_m2": null}, "U": {"Vzz_1e21_V_per_m2": null}, "Se1": {"Vzz_1e21_V_per_m2": 0.59, "asymmetry": 0.0}, "Se2": {"Vzz_1e21_V_per_m2": 0.36, "asymmetry": 0.66}}}, "ground_state": {"method": "r²SCAN+rVV10", "program": "dft", "energy_above_hull_meV_per_atom": 0, "magnetic_order": "ferromagnetic", "kind_of_order_is_decided_in_this_method": false}, "notes_on_the_results": {"notes": ["In 10²¹ V/m², Vzz comes out as +3.58 (asymmetry 0.06) at Ce and +6.09 (asymmetry 0.00) at U. That isn't given as a value, since the f shell may be partly filled, and this calculation can't be relied on for which of its orbitals are filled.", "The remaining notes are on the crystal's structure and ground state.", "The magnetic order is undecided, since the lowest states are too close to rank with confidence.", "The gap depends on the order: in r²SCAN+rVV10 and on the same k-points, another state, with opposed spins and no net moment, has a gap that is 0.09 eV wider."]}, "run_times": {"this_property": ["r²SCAN+rVV10 single point with electric field gradients (16 atoms, 98 k-points, spin-polarised): 7.2 min on 16 vCPUs (Intel Xeon)."]}}